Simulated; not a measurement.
{"formula": "CuMgSbSe3", "space_group": "P2_1/m", "property": "optical response and colour of a metal", "method": {"name": "r²SCAN", "program": "dft", "known_error": "In our tests on 21 metals, its reflectance near 633 nm missed the measured one by 4 percentage points in the median, but by 19 to 28 in copper, TiN and AuAl₂, and in an earlier test by 38 in VN."}, "notes": ["The spectrum is that of independent particles, without local fields or spin–orbit coupling. The free electrons' damping isn't calculated, but taken as 0.1 eV. The transitions between bands are smeared by 0.1 eV, and their lifetimes, which would smooth peaks and dips, are left out.", "A reflectance is a flat surface's at normal incidence, and the colour is that of its mirror reflection in daylight. They and ε are means over polarisations. The film is free-standing and has that mean ε, and the sunlight is AM1.5G. The sphere is far smaller than the wavelength, and a value for a range is a mean over photon energy.", "The remaining notes are on the crystal's structure and ground state.", "r²SCAN puts Cu's and Ag's filled d levels too high, so such a compound's gap is typically 0.6 to 1.1 eV too narrow, and can close."], "values": {"unscreened_plasma_energy_of_free_electrons_eV": null, "polarisation_of_plasmon_and_onset": "none, as they are those of the mean ε", "lowest_plasmon_eV": null, "interband_onset_eV": null, "reflectance_percent": {"450 nm": 46, "550 nm": 43, "633 nm": 38, "650 nm": 37}, "permittivity_at_633_nm": {"ε1": 17, "ε2": 3.9}, "interband_ε2": {"0.5 eV": 6.1, "0.75 eV": 6.1, "1 eV": 4.5, "1.25 eV": 2.7, "1.5 eV": 2.4, "2 eV": 4.5, "3 eV": 18, "5 eV": 5.9}, "colour_CIELAB": {"L*": 71, "a*": -3, "b*": -4, "C*": 5}, "sunlight_absorbed_by_an_opaque_piece_percent": 63, "daylight_through_a_10_nm_film_percent": 32, "width_of_hyperbolic_range_eV": 0.08, "absorption_of_a_small_sphere_in_water_um2_per_um3": {"400 to 700 nm": 6.5, "700 to 1350 nm": 2.0}, "mean_interband_ε2_from_800_to_2500_nm": 4.2}, "structure": {"cell": {"a": 7.998, "b": 4.097, "c": 8.753, "beta": 103.02}, "sites": [["Cu", "2e", 0.0854, 0.25, 0.0108], ["Mg", "2e", 0.6835, 0.25, 0.6738], ["Sb", "2e", 0.19, 0.25, 0.6814], ["Se", "2e", 0.0966, 0.25, 0.3677], ["Se", "2e", 0.5836, 0.25, 0.3609], ["Se", "2e", 0.7593, 0.25, 0.9737]], "relaxed_in": "r²SCAN", "starting_structure": "a calculated one from the Alexandria database"}, "ground_state": {"method": "r²SCAN", "program": "dft", "energy_above_hull_meV_per_atom": 105, "magnetic_order": "none"}, "notes_on_the_results": {"notes": ["In this method it is a semimetal, whose few free carriers depend on how the Fermi level is smeared. Their plasma energy comes out about 1.2 eV (1.7 along b, 0.9 nearly perpendicular to the bc plane and 0.7 at 3° from c), which is too rough to count as a value, and the plasmon gets none either.", "Up to 8 eV, the mean ε₂ of the transitions between bands has a local peak of 18 at 3.2 eV. It is already over 1 at 0.3 eV, the lowest energy that is looked at, so no onset is given.", "At 633 nm, depending on the polarisation, the reflectance runs from 36 to 40%, a contrast of 4 points.", "The absorption of a small sphere of it in water has no strong, clear peak between 0.5 and 5 eV, but rises to 70 μm² per μm³ by 5 eV. The sphere's plasmon needs ε₁ near −3.5 and a small ε₂.", "From 0.32 eV to 0.40 eV the crystal is hyperbolic: ε₁ is negative for one polarisation and positive for another, and in both larger in size than ε₂. The loss matters least at 0.36 eV, where ε is −28 + 26i along b and 12 + 4.2i along c. Its lower end is set by the negative ε₁, and just beyond it ε is −40 + 40i along b. Its upper end is set by the negative ε₁, and just beyond it ε is −18 + 19i along b."]}, "run_times": {"this_property": ["r²SCAN single point with independent-particle optics (12 atoms, 210 k-points, 105-point k-mesh for the optics, 171 bands, k·p interpolation between the k-points): 41 s on 16 vCPUs (AMD EPYC)."]}}